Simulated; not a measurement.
{"formula": "Ca2ThSi8O20", "space_group": "I422", "property": "self-trapping of a carrier as a small polaron", "of": {"carrier": "electron"}, "method": {"name": "r²SCAN supercell at one k-point, searched from several distortions in PBEsol, with the carrier's self-interaction avoided by taking its energy from an orbital of the distorted, neutral cell and its forces from a run with a twentieth of it, and corrected for the cell's size", "program": "VASP 6.6.1, with our DFT code for the permittivities, and pydefect 0.10.1 for the correction", "known_error": "In 34 cases in oxides and halides, of which only three were free holes, it agreed with measurement on whether a carrier traps itself."}, "notes": ["A starting distortion around a single atom was calculated for Ca and Th, and for no other element.", "The values leave out spin–orbit coupling.", "The remaining notes are on the crystal's structure and ground state.", "The gap in r²SCAN is typically 20 to 30% too narrow, by our tests."], "structure": {"cell": {"a": 7.478, "c": 15.041}, "sites": [["Ca", "4c", 0, 0.5, 0], ["Th", "2a", 0, 0, 0], ["Si", "16k", 0.1674, 0.2479, 0.6474], ["O", "8j", 0.2037, 0.7037, 0.25], ["O", "16k", 0.0485, 0.2463, 0.3733], ["O", "16k", 0.106, 0.2569, 0.9193]], "relaxed_in": "r²SCAN", "starting_structure": "a measured one from the Crystallography Open Database"}, "values": {"trapping_energy_eV": 0.0}, "ground_state": {"method": "r²SCAN", "program": "our DFT code", "energy_above_hull_meV_per_atom": 0, "magnetic_order": "none"}, "notes_on_the_results": {"notes": ["The supercell has 124 atoms, and its images lie 10.6 Å apart. In that cell, at one mean-value k-point, away from Γ, VASP relaxed two starting distortions with PBEsol, and then with r²SCAN the lowest that stayed localised and the likeliest that didn't. In r²SCAN, at that k-point, the undistorted cell's lowest empty orbital is 63% on O, 14% on Ca, 13% on Si and 10% on Th, counting only what lies within spheres about the atoms, which would miss much of it if it is s-like. The electron's level is the energy of the lowest empty orbital of the distorted, neutral cell.", "A localised electron is only metastable, and costs 0.17 eV more than a free one at the conduction-band bottom. So the trapping energy is given as 0. Its level lies 0.89 eV below that edge, and the distortion costs 1.06 eV.", "98% of its orbital is on one Th. The Th's 8 bonds to O, of 2.40 Å, lengthen by between 0.07 and 0.10 Å.", "These energies already include pydefect's correction for the cell's small size, mostly for the ions' polarisation beyond it. It lowers the electron's energy by 0.36 eV and deepens its level by 0.73 eV, but those parts depend on the supercell, and only the totals belong to the crystal. The correction uses a high-frequency permittivity of 2.6, and a static permittivity of 6.1 to 7.1 by axis."]}, "run_times": {"this_property": ["Our DFT code, r²SCAN single point (31 atoms, 3×3×3 k-mesh): 19 s on 4 vCPUs (AMD EPYC).", "Our DFT code, r²SCAN DFPT Γ-point phonons, permittivity and Born charges with their ground state (31 atoms, 3×3×3 k-mesh, further k-points of its own for the field's response): 73 s on 16 vCPUs (AMD EPYC).", "pydefect, finite-size charge corrections, 4 runs: 3 to 6 s each on 4 vCPUs, summing to 19 s."]}}